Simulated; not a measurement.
{"formula": "NaDyPd6O8", "space_group": "Pm-3", "property": "Bader charges", "method": {"name": "r²SCAN, with Bader's analysis of the density", "program": "our DFT code", "known_error": "In our tests on ten compounds of lanthanides with 4f in the core, our DFT code's charge on the lanthanide was 0.03 to 0.08 e higher than VASP's, and no other element's differed by more."}, "notes": ["A Bader charge is not an oxidation state: in a salt it's usually smaller, and in an alloy it also counts how the atoms share the space.", "Our own script averages the atoms' charges, and gives any maximum of the density on a bond between two like atoms of a non-metal or metalloid to those atoms.", "Electrons between the atoms, as in an electride, count as an atom's unless the density has a maximum there.", "The remaining notes are on the crystal's structure and ground state.", "Dy is calculated as trivalent, with its 4f electrons held in the core, so their moment and levels are left out. Its PAW file is pslibrary's, regenerated with an added f projector that was set by agreement with VASP."], "caution": "The crystal's structure or ground state is in some doubt; see the notes after the results.", "structure": {"cell": {"a": 5.752}, "sites": [["Na", "1a", 0, 0, 0], ["Dy", "1b", 0.5, 0.5, 0.5], ["Pd", "6f", 0.2492, 0, 0.5], ["O", "8i", 0.2589, 0.2589, 0.2589]], "relaxed_in": "r²SCAN", "starting_structure": "a calculated one from the Open Quantum Materials Database"}, "values": {"mean_charges_e": {"Na": 0.89, "Dy": 2.18, "Pd": 0.84, "O": -1.02}, "mean_basin_volumes_Å3": {"Na": 7.9, "Dy": 12.4, "Pd": 14.5, "O": 10.3}}, "ground_state": {"method": "r²SCAN", "program": "our DFT code", "energy_above_hull_meV_per_atom": 0, "magnetic_order_without_4f_moments": "none"}, "notes_on_the_results": {"notes": ["The remaining notes are on the crystal's structure and ground state.", "The ground state's bands, in r²SCAN, touch or overlap only slightly, and that functional can close a real gap."]}, "run_times": {"this_property": ["Our DFT code, r²SCAN single point with Bader charges (16 atoms, 432 k-points): 20 s on 4 vCPUs (AMD EPYC)."]}}